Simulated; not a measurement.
{"formula": "Cs3LiPu2Br9", "space_group": "P-3m1", "property": "magnetic ground state among collinear orders", "method": {"name": "r²SCAN+U (U = 1 eV on Pu)", "program": "dft", "known_error": "Our tests don't give its error for the magnetic order of a compound of Np or Pu, and it can choose the wrong order, or give one to a crystal that really has none."}, "notes": ["The moments are spins alone, and a site's is that within a sphere whose radius is about 0.4 of its atom's shortest bond.", "The values with spin–orbit coupling rest on a further run, with no atom moved and the spins started along c. All the others leave it out. A small change in an actinide's spin doesn't show that the coupling matters little.", "The polarisation is averaged over about 0.1 eV.", "In our tests, r²SCAN+U put plutonium's dihalides, Pu₂Cl₅ and Pu₂Br₅ 40 to 110 meV per atom below mixtures of the metal and the trihalide. That is doubtful, since a study of the phase diagram of Pu and PuCl₃ found no lower chloride (Los Alamos report LADC-5728).", "The moments on plutonium are the spins alone, without the orbital moment, which opposes the spin and is usually as large or larger. The real moments on plutonium, and their order, may be quite different, and in many such metals they vanish. With five 5f electrons plutonium's real moment is about 1 μB at most, and with six it is zero, so a larger spin here doesn't mean a larger real moment."], "caution": "Some of these results are doubtful; see the notes after them.", "structure": {"cell": {"a": 8.084, "c": 9.935}, "sites": [["Cs", "1a", 0, 0, 0], ["Cs", "2d", "1/3", "2/3", 0.3447], ["Li", "1b", 0, 0, 0.5], ["Pu", "2d", "1/3", "2/3", 0.8156], ["Br", "3e", 0.5, 0, 0], ["Br", "6i", 0.1598, 0.8402, 0.661]], "relaxed_in": "r²SCAN+U (U = 1 eV on Pu)", "starting_structure": "a calculated one from the Alexandria database"}, "values": {"magnetic_order": "ferromagnetic", "kind_of_order_is_decided_in_this_method": false, "net_moment_μB_per_formula_unit": 11.0, "magnetisation_T": 0.23, "site_moments_μB": {"Pu": 5.17}, "spin_polarisation_at_fermi_level_percent": 100, "whole_band_gap_of_the_insulating_spin_eV": 5.06, "with_spin_orbit": {"sizes_of_spin_moments_μB": {"Pu": 5.01}, "net_spin_moment_μB_per_formula_unit": 10.73}, "without_it_on_the_same_k_points": {"sizes_of_spin_moments_μB": {"Pu": 5.17}, "net_spin_moment_μB_per_formula_unit": 11.0}, "list_of_orders": [{"order": "parallel spins", "energy_meV_per_magnetic_atom": 0}, {"order": "spins opposed in 1/3 of the Pu–Pu pairs at 5.93 Å and none at 7.79 Å", "energy_meV_per_magnetic_atom": 0.3}, {"order": "spins opposed in none of the Pu–Pu pairs at 5.93 Å and all at 7.79 Å", "energy_meV_per_magnetic_atom": 0.3}, {"order": "spins opposed in 1/3 of the Pu–Pu pairs at 5.93 Å and all at 7.79 Å", "energy_meV_per_magnetic_atom": 0.6}, {"order": "spins opposed in all of the Pu–Pu pairs at 5.93 Å and none at 7.79 Å", "energy_meV_per_magnetic_atom": 29}]}, "ground_state": {"method": "r²SCAN+U", "program": "dft", "energy_above_hull_meV_per_atom": 0}, "notes_on_the_results": {"notes": ["By their coarse meshes of k-points, the list's energies can be several meV off.", "The lowest calculated mixture of competing phases rests on the fitted energy of Pu, with which that metal's compounds can be off by 1 eV for each of its atoms. Alloys and other metal-rich compounds of Pu are left out in r²SCAN+U, and one of them might lower the mixture.", "The magnetic order is undecided, since the lowest states are too close to rank with confidence. One of them has opposed spins and no net moment, and the values are for another. The pairs that Br bridges at over 140° are Pu–Br–Pu at 5.93 Å (180°).", "This is the lowest state found from 12 collinear starts. The list's distances and energies, per Pu, are from rougher runs with fewer k-points, on the structure relaxed from parallel spins. With the full k-points, and relaxed only where that promised a gain, the best other state lies within 0.1 meV per Pu of it. The list leaves out further states, from +9.2 up.", "An order of the f orbitals strains the crystal by up to 0.4% and shifts atoms by up to 0.03 Å, which is averaged out in the structure that is given.", "The electrons with a U may settle in several states, and this is the lowest that a search found in this cell. The orbitals with a U have less symmetry than the starting structure, and the atoms were free to follow. A run that starts from free atoms' orbitals, with high parallel spins, ends instead in another metallic state. That lies 18 meV per atom above the lowest state that a search of the orbitals finds, with both on a starting guess that a learned potential had relaxed and DFT hadn't.", "The ground state's Fermi level lies about 0.2 eV above a gap of about 0.9 eV, with 1 electron between them for every 15 atoms, and about 0.1 eV below a gap of about 0.6 eV, with 1 hole between them for every 15 atoms. It is a half-metal, with its gap in the minority spin.", "The crystal comes out as a metal with its U, which suits insulators: a U favours moments, and an order of charges or orbitals that would open a gap can be missed."]}}